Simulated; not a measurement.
{"material": "amorphous Sn₀.₈Al₀.₂O₁.₉ on 4H-SiC", "family": "amorphous insulators on GaN and silicon carbide", "design": {"channel": "4H-SiC", "host": "Sn", "guest": "Al", "share": 0.2, "nitrogen": 0}, "what": "one cell of amorphous Sn₀.₈Al₀.₂O₁.₉", "formula": "Al8Sn32O76", "method": "Quenched from the melt with the learned potential PET-MAD, which also gave the vibrations, and relaxed with its cell in r²SCAN (our DFT code). The gap with vibrations is from one snapshot, so its difference from the gap at rest is noisy. A gap is at Γ. It passes over one filled level for every 20 anions, and up to as many empty ones that are spread over fewer than ten atoms. The optical permittivity is from r²SCAN in VASP.", "check_against_measurements": {"summary": "Barriers for holes were compared with 18 photoemission values from three groups, mostly of simple oxides on GaN. A change of insulator within one group's values was 0.63 eV off, against 1.03 eV for predicting no change, but among the metal oxides alone it was hardly better than predicting no change. Barriers for electrons failed the same check (1.6 eV off, no better than no change), and oxynitrides, the interface's own dipole and the other properties are unchecked.", "properties": {"barrier for holes": {"bar": "missed, with an error in a change of 0.63 eV, where 0.5 was allowed and predicting no change gives 1.03", "least_change_taken_as_resolved": "0.65 eV"}}, "failed": {"barrier for electrons": "an error in a change of 1.63 eV, against a bar of 0.50 and 1.60 for predicting no change"}}, "known_limit": "Against 12 measured cases on GaN and SiC, ten of this method's conduction edges were within about 0.8 eV, as often high as low. MgO's was about 3 eV too low, and that of an oxide of Al and Ti 1.5 eV too high. So a change in the barrier for electrons between insulators was no better than predicting none.", "caveats": ["By our own rule, a cell is partly crystallised if its cations' strongest Bragg peak is over half a perfect crystal's. Glassy ones have 0.15 to 0.4 of it, and some lie between.", "The hybrid's gaps of these glasses can miss those of real films by about 2 eV either way. Silica's is 9.9 eV against a measured 8.9 (Afanas'ev and Stesmans, 2000), and MgO's barriers on GaN are 2.3 eV for holes and 0.1 for electrons, against a measured 1.2 and 2.8 (Supardan and colleagues, 2019)."], "quench_ps": 13.8, "partly_crystallised": false, "density_g_cm3": 5.802, "optical_permittivity_zz": 3.805, "gap_ev": {"r2scan": 1.627, "hse06": 2.665, "dielectric_dependent_pbe0": 3.524, "dielectric_dependent_pbe0_with_vibrations": 3.455}, "cations": {"Al": {"anions_around": 4.25, "median_bond_angstrom": 1.794}, "Sn": {"anions_around": 5.906, "median_bond_angstrom": 2.073}}, "largest_force_left_ev_angstrom": 0.04, "structure_from_learned_potential": {"lattice_angstrom": [[11.489, 0.0, 0.0], [0.0, 11.489, 0.0], [0.0, 0.0, 11.489]], "sites_fractional": [["O", 0.0711, 0.1965, 0.571], ["O", 0.5659, 0.3872, 0.6745], ["O", 0.4209, 0.2798, 0.8475], ["O", 0.1921, 0.8587, 0.6384], ["Sn", 0.3104, 0.5857, 0.4285], ["Sn", 0.8866, 0.8877, 0.7554], ["Al", 0.0345, 0.1163, 0.694], ["Sn", 0.815, 0.4682, 0.2547], ["O", 0.1421, 0.9726, 0.4158], ["O", 0.4628, 0.5066, 0.4859], ["O", 0.2256, 0.4458, 0.8693], ["Sn", 0.3093, 0.0272, 0.2872], ["O", 0.6787, 0.1509, 0.2077], ["O", 0.174, 0.0455, 0.1805], ["Al", 0.5493, 0.4234, 0.3822], ["Sn", 0.8945, 0.9256, 0.0892], ["Al", 0.0887, 0.8905, 0.5396], ["O", 0.5682, 0.9637, 0.8117], ["O", 0.6023, 0.096, 0.5652], ["Sn", 0.4164, 0.8911, 0.8822], ["O", 0.8213, 0.3027, 0.5801], ["Sn", 0.3933, 0.7519, 0.1284], ["O", 0.7886, 0.632, 0.1738], ["Sn", 0.6805, 0.7475, 0.2447], ["O", 0.5426, 0.3087, 0.0259], ["O", 0.3663, 0.7351, 0.5017], ["Sn", 0.4818, 0.8382, 0.4216], ["O", 0.4326, 0.0991, 0.1708], ["O", 0.4166, 0.8187, 0.7295], ["O", 0.534, 0.5073, 0.9217], ["O", 0.0166, 0.7577, 0.4898], ["O", 0.5879, 0.697, 0.3923], ["O", 0.8847, 0.0988, 0.3991], ["Sn", 0.4359, 0.156, 0.5037], ["O", 0.1586, 0.1266, 0.7935], ["O", 0.7702, 0.4106, 0.8201], ["O", 0.7731, 0.2147, 0.9788], ["O", 0.3611, 0.066, 0.8933], ["O", 0.91, 0.0863, 0.1716], ["Sn", 0.9401, 0.2615, 0.4642], ["Sn", 0.4264, 0.1802, 0.0076], ["Sn", 0.7058, 0.067, 0.8669], ["O", 0.9123, 0.4528, 0.104], ["Sn", 0.8968, 0.288, 0.8839], ["O", 0.6501, 0.2081, 0.7777], ["O", 0.994, 0.9754, 0.6393], ["O", 0.5923, 0.8986, 0.2938], ["O", 0.4793, 0.4053, 0.2512], ["Sn", 0.6642, 0.2538, 0.6016], ["O", 0.0068, 0.7918, 0.8234], ["Sn", 0.361, 0.5652, 0.8882], ["Sn", 0.5841, 0.9989, 0.1529], ["Sn", 0.5281, 0.4878, 0.1119], ["O", 0.9398, 0.5614, 0.3504], ["O", 0.5536, 0.6666, 0.1433], ["O", 0.2495, 0.4375, 0.3666], ["O", 0.0743, 0.2233, 0.3449], ["O", 0.8256, 0.9537, 0.9212], ["Sn", 0.8123, 0.579, 0.7331], ["Al", 0.0987, 0.5409, 0.8265], ["O", 0.5551, 0.2845, 0.4601], ["Sn", 0.216, 0.5592, 0.1859], ["O", 0.3624, 0.8567, 0.2701], ["Sn", 0.9783, 0.7301, 0.3174], ["O", 0.1949, 0.5956, 0.5652], ["O", 0.0421, 0.95, 0.0023], ["O", 0.7951, 0.6432, 0.8914], ["O", 0.1416, 0.4143, 0.15], ["Sn", 0.1625, 0.0686, 0.9778], ["O", 0.037, 0.2088, 0.9862], ["O", 0.402, 0.0653, 0.6495], ["O", 0.8466, 0.3022, 0.312], ["Sn", 0.2868, 0.7249, 0.6677], ["Sn", 0.0379, 0.0521, 0.3009], ["O", 0.6868, 0.4846, 0.3694], ["O", 0.4242, 0.0026, 0.4203], ["Al", 0.604, 0.9671, 0.658], ["O", 0.8378, 0.5695, 0.5557], ["O", 0.8042, 0.7654, 0.3739], ["O", 0.9123, 0.1587, 0.7751], ["O", 0.5935, 0.0972, 0.0055], ["Sn", 0.8914, 0.6034, 0.0254], ["Al", 0.8165, 0.1563, 0.2724], ["Sn", 0.5914, 0.3611, 0.8467], ["Al", 0.6747, 0.2567, 0.0917], ["Sn", 0.112, 0.7782, 0.9602], ["Sn", 0.1398, 0.3505, 0.9958], ["O", 0.4113, 0.7208, 0.9506], ["O", 0.9597, 0.7577, 0.0806], ["O", 0.3965, 0.5732, 0.7143], ["O", 0.3553, 0.5156, 0.0616], ["Sn", 0.1936, 0.2982, 0.4558], ["O", 0.6917, 0.4059, 0.1328], ["O", 0.0172, 0.4071, 0.8757], ["Sn", 0.7185, 0.7086, 0.5217], ["O", 0.8108, 0.7569, 0.6708], ["O", 0.3614, 0.6228, 0.2631], ["O", 0.7285, 0.8865, 0.1297], ["O", 0.7537, 0.9939, 0.7069], ["O", 0.0467, 0.4023, 0.4984], ["Al", 0.5145, 0.5263, 0.6291], ["O", 0.2119, 0.6619, 0.82], ["O", 0.0585, 0.6033, 0.963], ["O", 0.4749, 0.8964, 0.056], ["O", 0.2565, 0.2168, 0.0232], ["Sn", 0.0154, 0.573, 0.5299], ["O", 0.2409, 0.9014, 0.9412], ["O", 0.2204, 0.7149, 0.0929], ["Sn", 0.3206, 0.1763, 0.7469], ["O", 0.6414, 0.6084, 0.6494], ["O", 0.3109, 0.1839, 0.3794], ["O", 0.1408, 0.6555, 0.3131], ["O", 0.3129, 0.2733, 0.5922], ["O", 0.6029, 0.8542, 0.5539], ["O", 0.9724, 0.8914, 0.2543], ["O", 0.9977, 0.5615, 0.71]]}, "structure_after_r2scan": {"lattice_angstrom": [[11.71, 0.075, 0.219], [0.075, 11.425, 0.1], [0.219, 0.1, 11.194]], "sites_fractional": [["O", 0.0659, 0.2087, 0.5764], ["O", 0.5731, 0.3888, 0.677], ["O", 0.4224, 0.288, 0.849], ["O", 0.1975, 0.8547, 0.6197], ["Sn", 0.3336, 0.5698, 0.4407], ["Sn", 0.8925, 0.8843, 0.7537], ["Al", 0.0317, 0.1253, 0.7053], ["Sn", 0.8031, 0.453, 0.2332], ["O", 0.1457, 0.984, 0.41], ["O", 0.4785, 0.5012, 0.4967], ["O", 0.2314, 0.4489, 0.8713], ["Sn", 0.3005, 0.0256, 0.2992], ["O", 0.673, 0.1378, 0.22], ["O", 0.1763, 0.0488, 0.1773], ["Al", 0.5633, 0.4228, 0.3868], ["Sn", 0.8904, 0.9272, 0.0902], ["Al", 0.0887, 0.8955, 0.5347], ["O", 0.5795, 0.961, 0.8151], ["O", 0.601, 0.0921, 0.5684], ["Sn", 0.421, 0.8969, 0.8831], ["O", 0.815, 0.3048, 0.5745], ["Sn", 0.3749, 0.755, 0.1343], ["O", 0.7374, 0.603, 0.1344], ["Sn", 0.6728, 0.7366, 0.2306], ["O", 0.5349, 0.308, 0.0317], ["O", 0.3846, 0.724, 0.509], ["Sn", 0.4899, 0.8375, 0.4322], ["O", 0.4275, 0.0984, 0.1768], ["O", 0.4158, 0.8323, 0.7248], ["O", 0.5369, 0.5116, 0.9263], ["O", 0.0119, 0.7701, 0.4815], ["O", 0.5967, 0.6918, 0.3957], ["O", 0.8877, 0.101, 0.4043], ["Sn", 0.4363, 0.1573, 0.5035], ["O", 0.1575, 0.1314, 0.7995], ["O", 0.7719, 0.4136, 0.8186], ["O", 0.7671, 0.2096, 0.9817], ["O", 0.3643, 0.0691, 0.8948], ["O", 0.9026, 0.087, 0.1693], ["Sn", 0.9401, 0.2696, 0.4603], ["Sn", 0.422, 0.1819, 0.0097], ["Sn", 0.7162, 0.071, 0.867], ["O", 0.8864, 0.42, 0.0526], ["Sn", 0.8971, 0.3021, 0.9089], ["O", 0.6478, 0.2075, 0.7801], ["O", 0.002, 0.9828, 0.6437], ["O", 0.5907, 0.8901, 0.2947], ["O", 0.4766, 0.4281, 0.2677], ["Sn", 0.6636, 0.249, 0.6013], ["O", 0.0174, 0.7963, 0.8205], ["Sn", 0.3606, 0.5633, 0.8968], ["Sn", 0.5755, 0.9934, 0.155], ["Sn", 0.5282, 0.4924, 0.1144], ["O", 0.933, 0.5661, 0.2249], ["O", 0.5301, 0.6709, 0.1529], ["O", 0.2543, 0.4365, 0.3675], ["O", 0.0759, 0.2265, 0.3424], ["O", 0.8299, 0.9515, 0.9196], ["Sn", 0.825, 0.5771, 0.7264], ["Al", 0.1028, 0.5404, 0.8249], ["O", 0.5584, 0.2797, 0.4579], ["Sn", 0.2087, 0.5455, 0.207], ["O", 0.357, 0.8602, 0.2768], ["Sn", 0.9731, 0.728, 0.2943], ["O", 0.2108, 0.5931, 0.5717], ["O", 0.0419, 0.9456, 0.0052], ["O", 0.8158, 0.6476, 0.8847], ["O", 0.1242, 0.4163, 0.1519], ["Sn", 0.1606, 0.068, 0.9858], ["O", 0.0373, 0.2088, 0.0026], ["O", 0.3916, 0.0794, 0.6544], ["O", 0.8478, 0.2971, 0.3045], ["Sn", 0.2941, 0.7303, 0.6711], ["Sn", 0.0352, 0.0588, 0.2944], ["O", 0.6989, 0.4795, 0.374], ["O", 0.4252, 0.0008, 0.4262], ["Al", 0.6229, 0.9627, 0.6598], ["O", 0.8609, 0.5773, 0.5368], ["O", 0.8058, 0.7507, 0.3488], ["O", 0.9114, 0.1697, 0.7919], ["O", 0.5929, 0.0998, 0.0099], ["Sn", 0.8924, 0.5978, 0.031], ["Al", 0.8098, 0.1504, 0.2781], ["Sn", 0.598, 0.3632, 0.8516], ["Al", 0.6601, 0.2377, 0.0943], ["Sn", 0.1161, 0.7772, 0.9599], ["Sn", 0.1384, 0.3497, 0.9956], ["O", 0.3989, 0.7227, 0.9543], ["O", 0.9431, 0.7557, 0.0953], ["O", 0.4089, 0.5813, 0.722], ["O", 0.3525, 0.512, 0.0736], ["Sn", 0.1878, 0.298, 0.4608], ["O", 0.6762, 0.3825, 0.1449], ["O", 0.0337, 0.3972, 0.8578], ["Sn", 0.7312, 0.707, 0.5134], ["O", 0.8178, 0.759, 0.6642], ["O", 0.3357, 0.6337, 0.2761], ["O", 0.7241, 0.8836, 0.1241], ["O", 0.7653, 0.9977, 0.7025], ["O", 0.0433, 0.4145, 0.482], ["Al", 0.5288, 0.5321, 0.6382], ["O", 0.2133, 0.6647, 0.8239], ["O", 0.056, 0.6022, 0.9651], ["O", 0.4711, 0.8948, 0.0576], ["O", 0.2552, 0.2199, 0.0212], ["Sn", 0.0402, 0.5894, 0.525], ["O", 0.243, 0.9023, 0.9467], ["O", 0.2028, 0.7111, 0.1095], ["Sn", 0.3148, 0.1946, 0.7531], ["O", 0.6594, 0.6036, 0.647], ["O", 0.308, 0.1839, 0.3858], ["O", 0.1069, 0.6256, 0.3411], ["O", 0.305, 0.2903, 0.5947], ["O", 0.6167, 0.8513, 0.5542], ["O", 0.9777, 0.8978, 0.2548], ["O", 0.0076, 0.5688, 0.7056]]}, "run_times": ["r²SCAN and HSE06 on the channel's crystal in our DFT code (8 atoms): 8 s on 16 vCPUs (Intel Xeon).", "melt, quench and vibrations of the glass with PET-MAD, 6 runs (116 atoms): 1,803 to 2,078 s each on 4 vCPUs (AMD EPYC).", "r²SCAN relaxation of the glass in our DFT code, 6 runs (116 atoms): 131 to 1,586 s each on 16 vCPUs (AMD EPYC, Intel Xeon).", "levels of the glass in our DFT code, once with HSE06 and twice with dielectric-dependent PBE0, 6 runs (116 atoms): 427 to 1,094 s each on 16 vCPUs (AMD EPYC, Intel Xeon).", "melt and quench of the insulator on the channel with PET-MAD, 10 runs (296 atoms): 557 to 1,936 s each on 16 vCPUs (AMD EPYC, Intel Xeon).", "r²SCAN relaxation of the stack in our DFT code, 10 runs (392 atoms): 195 to 640 s each on 16 vCPUs (AMD EPYC, Intel Xeon)."]}